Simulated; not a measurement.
{"formula": "Cu3(SeO3)2F2", "space_group": "C2/m", "property": "magnetic ordering temperature, exchange couplings and magnons", "method": {"name": "r²SCAN+U+rVV10 (U = 3 eV on Cu) fit to collinear orders' energies, with a classical Monte Carlo", "program": "The DFT code and UppASD 6.0.2", "known_error": "Our tests had too few crystals with such spins to give its error."}, "notes": ["The couplings are from the energies of collinear orders, with the relaxed crystal held. 14 runs were made, in cells of up to 26 atoms. The k-meshes have 30 to 60 points.", "The magnons are from linear spin-wave theory without anisotropy.", "Without a U, this fit gave KCuF₃ five times its measured temperature, so with spins on Cu its temperatures may be far too high.", "The Curie–Weiss temperature is much rougher than an ordering temperature, and can have the wrong sign where couplings compete.", "A coupling's neighbours are the number of such pairs that an atom of its first site has, on average.", "With the same couplings, quantum spins S would have mean-field and Curie–Weiss temperatures (S + 1)/S times as large as these classical ones.", "With a U the couplings and magnons may still be too strong. Classical spins order too low, which can hide that in the temperature.", "An element's sites are numbered as they come in the structure.", "The remaining notes are on the crystal's structure and ground state.", "In our tests on ten oxides and oxychlorides of divalent Cu, the gap in r²SCAN with a U missed measured ones by 0.4 eV on average, and was from 1.0 too narrow to 0.4 too wide.", "r²SCAN+U+rVV10 can choose the wrong magnetic order, or give one to a crystal that really has none."], "caution": "Some of these results are doubtful; see the notes after them.", "structure": {"cell": {"a": 8.704, "b": 6.206, "c": 6.666, "beta": 109.49}, "sites": [["Cu", "2a", 0, 0, 0], ["Cu", "4i", 0.4642, 0, 0.2454], ["Se", "4i", 0.1574, 0, 0.6955], ["O", "4i", 0.3502, 0, 0.8576], ["O", "8j", 0.0679, 0.1913, 0.8139], ["F", "4i", 0.3233, 0, 0.4034]], "relaxed_in": "r²SCAN+U+rVV10 (U = 3 eV on Cu)", "starting_structure": "a calculated one, made by putting other elements into a structure from the Materials Project or the Crystallography Open Database and relaxing it with the learned potential PET-OMat"}, "values": {"neel_temperature_K": 71, "mean_field_temperature_K": 176, "curie_weiss_temperature_K": -166, "model_keeps_the_order": true, "magnon_bandwidth_meV": 125, "fastest_magnon_speed_km_per_s": 28, "slowest_magnon_speed_km_per_s": 5.7, "mean_spins_with_what_they_induce_μB": {"Cu1": 1.0, "Cu2": 1.0}, "chief_couplings": [{"pair": "Cu2–Cu2", "distance_Å": 3.24, "neighbours": 1, "spins": "opposed", "J_meV": -0.7}, {"pair": "Cu2–Cu2", "distance_Å": 3.53, "neighbours": 1, "spins": "parallel", "J_meV": -1.0}, {"pair": "Cu2–Cu2", "distance_Å": 5.35, "neighbours": 4, "spins": "opposed", "J_meV": -0.7}, {"pair": "Cu1–Cu2", "distance_Å": 3.57, "neighbours": 4, "spins": "opposed", "J_meV": -15.3}, {"pair": "Cu1–Cu2", "distance_Å": 3.82, "neighbours": 2, "spins": "parallel", "J_meV": 0.7}]}, "ground_state": {"method": "r²SCAN+U+rVV10", "program": "dft", "energy_above_hull_meV_per_atom": 68, "magnetic_order": "antiferromagnetic"}, "notes_on_the_results": {"notes": ["They are fitted to E = −Σ J e·e over pairs of unit vectors, so a positive J favours parallel spins. There are 7 couplings, out to 5.3 Å, which take in those of longer bonds. Of the couplings, 2 are too small to tell from none, and taken as none. The fit misses the energies by 0.04 meV per spin, where those energies span 43 meV per spin.", "All of one atom's couplings add up to: Cu1 +62.6, Cu2 +33.8 meV. In such a sum each counts as positive where it favours this order. In the model, parallel spins lie 43 meV per spin above this order, with the structure held.", "In the model this order is stable against every small turn, so no spiral, canting or other order lies lower.", "In one direction its order has next to no stiffness, since its layers or chains are hardly coupled or since couplings cancel, and a lone layer or chain of such spins never quite orders. So the Monte Carlo's figure is only an estimate: the temperature at which the order spreads across the finite sample that was simulated, or across one of its layers. Whether and where the real crystal orders would depend on its anisotropy and on quantum fluctuations, which are left out."]}, "run_times": {"this_property": ["r²SCAN+U+rVV10 single point, 11 runs (26 atoms, spin-polarised): from 9 s (32 k-points) to 18 s (30 k-points) on 16 vCPUs (AMD EPYC), summing to 2.6 min.", "r²SCAN+U+rVV10 single point, 3 runs (13 atoms, 60 k-points, spin-polarised): 14 to 22 s each on 4 vCPUs (AMD EPYC), summing to 56 s.", "UppASD, classical Heisenberg Monte Carlo temperature scan with the model's ground state and spin waves (6 spins and 24 couplings per cell, supercells of some thousands of spins): 23 s on 16 vCPUs (AMD EPYC).", "Together these used 51 vCPU-minutes."]}}